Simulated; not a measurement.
{"formula": "VBO3", "space_group": "R-3c", "property": "relaxed structure and ground state", "method": {"name": "PBE", "program": "VASP 6.6.1", "in_general": "The crystal is relaxed with density functional theory in VASP, a plane-wave PAW code, using PBE, a GGA functional, with spin. DFT starts from a learned potential's guess (PET-MAD or PET-OMat) where that lies near the starting structure, and from the starting structure too where the guess goes far. A few collinear magnetic orders are tried wherever a moment survives, and the relaxation keeps the starting symmetry unless such an order lowers it. All this is at 0 K, for perfectly ordered crystals, without zero-point energy, spin–orbit coupling, a Hubbard U or long-range dispersion forces. VASP gives the energies, forces and stresses, and our own optimiser moves the atoms and the cell, with the stress corrected for the finite cutoff.", "caveats": ["The ground state's runs didn't search the filling of the open d or f shell, so a state of lower energy, perhaps with a gap, may have been missed."]}, "caution": "Some of these results are doubtful; see the notes after them.", "values": {"volume_Å3_per_atom": 9.1, "density_g_per_cm3": 4.01, "formation_energy_eV_per_atom": -2.301, "band_gap_eV": 0.0, "magnetic_order": "ferromagnetic", "net_spin_moment_μB_per_formula_unit": 2.0, "largest_atomic_spin_moment_μB": 1.59}, "structure": {"cell": {"a": 4.637, "c": 14.662}, "sites": [["V", "6b", 0, 0, 0], ["B", "6a", 0, 0, 0.25], ["O", "18e", 0.2991, 0, 0.25]], "relaxed_in": "PBE", "starting_structure": "a measured one from the Crystallography Open Database", "before_relaxation": {"space_group": "R-3c", "cell": {"a": 4.62, "c": 14.509}, "sites": [["V", "6b", 0, 0, 0], ["B", "6a", 0, 0, 0.25], ["O", "18e", 0.3003, 0, 0.25]]}}, "measured": ["Measured at an unlisted temperature: a = 4.620 Å and c = 14.509 Å (Huppertz and Haberer, Zeitschrift für Naturforschung B 63, 713, 2008; COD 7209472). That crystal was made under high pressure. The relaxed volume is 1.8% larger. In the measured cell, the relaxed fractional coordinates put every atom within 0.01 Å of its measured place."], "notes_on_the_results": {"notes": ["Relaxed VBO₃: space group R-3c, 10 atoms in the primitive cell, 9.10 Å³ per atom, 4.01 g/cm³", "Neighbours: V has 6 O at 2.04 Å [VO₆ octahedron]. B has 3 O at 1.39 Å. O has 1 B at 1.39 Å and 2 V at 2.04 Å. The shortest V–V distance is 3.62 Å.", "Formation energy: −2.301 eV per atom, from bcc V (space group Im-3m), α-rhombohedral B (space group R-3m) and O₂ molecules.", "Magnetism: ferromagnetic, with a net moment of 2.00 μB per formula unit (μ₀M = 0.512 T). The moments within atomic spheres, whose radii are about 0.4 of each atom's shortest bond and so grow with it, are V 1.59 μB.", "This is the lowest state found from 12 collinear starts. On the structure relaxed from parallel spins, rougher runs with fewer k-points give the states these energies in meV per V, by the share of V–V pairs that are opposed: parallel, 0; 1/6 at 3.62 Å and 1/3 at 4.64 Å, +19.9; 1/3 at 3.62 Å and 2/3 at 4.64 Å, +37; half at 3.62 Å and 2/3 at 4.64 Å, +46; all at 3.62 Å and none at 4.64 Å, +88. With each relaxed and with the full k-points, the best other state of short period lies 36 meV per V higher. An order that turns over less often, as with two layers up and two down, or unevenly, as with one spin in four, lies closer to parallel spins, at +19.6 meV per V with the full k-points, but isn't counted as the best other state. The list leaves out further states, from +51 up.", "The V ions lie on a symmetry axis with their d level partly filled. Uniform strains that split it led to no clearly lower state, but no run started from a Jahn–Teller distortion that alternates from ion to ion. So PBE could have missed a gap that needs such a distortion, or an order of the orbitals or charges.", "Band gap (PBE): none, so it is a metal. The density of states at the Fermi level, averaged over about 0.1 eV, is 0.39 per eV per atom. Its spin polarisation is 100%, in favour of the majority spin. It is a half-metal: the minority spin has a gap of 3.96 eV, with the Fermi level 2.66 eV above the gap's lower edge."]}, "run_times": {"this_calculation": ["The learned potential PET-OMat, first guess at the structure, which DFT may not use (10 atoms): 8 s on 4 vCPUs (AMD EPYC).", "VASP, PBE single point, 13 runs (10 atoms): from 14 s (196 k-points, light settings) to 1.8 min (864 k-points, spin-polarised) on 16 vCPUs, summing to 9.3 min.", "VASP, PBE single point, 7 runs (spin-polarised): from 58 s (20 atoms, 98 k-points, light settings) to 27 min (40 atoms, 216 k-points) on 32 vCPUs, summing to 44 min.", "The learned potential PET-OMat, finite-difference Hessian to precondition DFT's relaxation, 6 runs: from 7 s (10 atoms) to 10 s (20 atoms) on 4 vCPUs (Intel Xeon), summing to 52 s.", "VASP, PBE relaxation, 3 runs (10 atoms, spin-polarised): from 82 s (245 k-points, 3 steps) to 4.5 min (245 k-points, 4 steps) on 16 vCPUs, summing to 8.6 min.", "VASP, PBE relaxation, 3 runs (spin-polarised): from 3.1 min (20 atoms, 120 k-points, 2 steps) to 21 min (40 atoms, 60 k-points, 3 steps) on 32 vCPUs, summing to 29 min.", "VASP, PBE single point with band energies (10 atoms, 864 k-points, bands at 174 k-points, spin-polarised): 2.9 min on 16 vCPUs (Intel Xeon).", "Together these used 45 vCPU-hours."]}}